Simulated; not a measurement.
{"formula": "AlN", "space_group": "F-43m", "property": "relaxed structure and ground state", "method": {"name": "LDA", "program": "dft", "in_general": "The crystal is relaxed with density functional theory in a plane-wave PAW code, using LDA, the local density approximation, with spin. DFT starts from a learned potential's guess (PET-MAD or PET-OMat) where that lies near the starting structure, and from the starting structure too where the guess goes far. A few collinear magnetic orders are tried wherever a moment survives, and the relaxation keeps the starting symmetry unless such an order lowers it. All this is at 0 K, for perfectly ordered crystals, without zero-point energy, spin–orbit coupling, a Hubbard U or long-range dispersion forces.", "caveats": ["Its PAW files were made for PBE, and in tests two programs' LDA formation energies typically differed by 0.01 eV per atom, and by 0.02 in oxides."]}, "structure": {"cell": {"a": 4.342}, "sites": [["Al", "4a", 0, 0, 0], ["N", "4c", 0.25, 0.25, 0.25]], "relaxed_in": "LDA", "starting_structure": "a calculated one from the Materials Cloud three-dimensional crystals database, as copied in the data set Massive Atomic Diversity", "before_relaxation": {"space_group": "F-43m", "cell": {"a": 4.378}, "sites": [["Al", "4a", 0, 0, 0], ["N", "4c", 0.25, 0.25, 0.25]]}}, "values": {"volume_Å3_per_atom": 10.23, "density_g_per_cm3": 3.33, "formation_energy_eV_per_atom": -1.68, "band_gap_eV": 3.25, "least_direct_gap_eV": 4.39, "magnetic_order": "none"}, "notes_on_the_results": {"notes": ["Relaxed AlN: space group F-43m, 2 atoms in the primitive cell, 10.23 Å³ per atom, 3.33 g/cm³", "Neighbours: Al has 4 N at 1.88 Å [AlN₄ tetrahedron]. N has 4 Al at 1.88 Å. The shortest Al–Al distance is 3.07 Å.", "Formation energy: −1.680 eV per atom, from fcc Al (space group Fm-3m) and N₂ molecules.", "Magnetism: no moments survive from a start with parallel spins.", "Band gap (LDA): 3.25 eV, indirect, from Γ to X. The least direct gap is 4.39 eV, at Γ."]}, "run_times": {"this_calculation": ["LDA single point, 2 runs (2 atoms): 1 s (12×12×12 k-mesh) and 2 s (432 k-points, spin-polarised) on 4 vCPUs (Intel Xeon).", "LDA relaxation (2 atoms, 432 k-points, 5 steps): 2 s on 4 vCPUs (Intel Xeon).", "LDA single point with band energies, 2 runs (2 atoms, 432 k-points): 1 s (bands at 108 k-points) and 1 s (bands at 12 k-points) on 4 vCPUs (Intel Xeon).", "Together these used 28 vCPU-seconds."]}}